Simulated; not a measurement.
{"material": "amorphous Zr₀.₇Ta₀.₃O₂.₁₅ on 4H-SiC", "family": "amorphous insulators on GaN and silicon carbide", "design": {"channel": "4H-SiC", "host": "Zr", "guest": "Ta", "share": 0.3, "nitrogen": 0}, "what": "band alignment of amorphous Zr₀.₇Ta₀.₃O₂.₁₅ on 4H-SiC(0001)", "method": "The line-up is the mean of 10 stacks in r²SCAN, and the insulator's edges are the median of 6 vibrating cells in dielectric-dependent PBE0. All were quenched with the learned potential PET-MAD. The channel's edges are HSE06's, with spin–orbit coupling. The code is our DFT code, but for the channel's lattice and spin–orbit shift and the permittivity, which are VASP's. The interfaces are abrupt, with no interlayer. A stack has a gap if r²SCAN gives it over 0.3 eV at its one k-point. The others are averaged in, and the barriers are unsound if they are the majority. The optical permittivity is from r²SCAN in VASP.", "check_against_measurements": {"summary": "Barriers for holes were compared with 18 photoemission values from three groups, mostly of simple oxides on GaN. A change of insulator within one group's values was 0.63 eV off, against 1.03 eV for predicting no change, but among the metal oxides alone it was hardly better than predicting no change. Barriers for electrons failed the same check (1.6 eV off, no better than no change), and oxynitrides, the interface's own dipole and the other properties are unchecked.", "properties": {"barrier for holes": {"bar": "missed, with an error in a change of 0.63 eV, where 0.5 was allowed and predicting no change gives 1.03", "least_change_taken_as_resolved": "0.65 eV"}}, "failed": {"barrier for electrons": "an error in a change of 1.63 eV, against a bar of 0.50 and 1.60 for predicting no change"}}, "known_limit": "Against 12 measured cases on GaN and SiC, ten of this method's conduction edges were within about 0.8 eV, as often high as low. MgO's was about 3 eV too low, and that of an oxide of Al and Ti 1.5 eV too high. So a change in the barrier for electrons between insulators was no better than predicting none.", "caveats": ["By our own rule, a cell is partly crystallised if its cations' strongest Bragg peak is over half a perfect crystal's. Glassy ones have 0.15 to 0.4 of it, and some lie between.", "The hybrid's gaps of these glasses can miss those of real films by about 2 eV either way. Silica's is 9.9 eV against a measured 8.9 (Afanas'ev and Stesmans, 2000), and MgO's barriers on GaN are 2.3 eV for holes and 0.1 for electrons, against a measured 1.2 and 2.8 (Supardan and colleagues, 2019)."], "percent_of_stacks_with_a_gap": 100.0, "channel_gap_ev": 3.137, "values": {"electron_barrier_ev": 0.472, "hole_barrier_ev": 2.007, "insulator_gap_ev": 5.616, "density_g_cm3": 5.855, "optical_permittivity": 4.236}, "standard_errors_of_sampling": {"electron_barrier_ev": 0.068, "hole_barrier_ev": 0.062, "insulator_gap_ev": 0.048, "density_g_cm3": 0.082, "optical_permittivity": 0.07}, "partly_crystallised_but_counted_with_the_rest": {"stacks": "2 of 10", "cells_of_the_glass": "0 of 6"}, "definitions": "The barrier for holes is the channel's valence edge less the insulator's, and that for electrons is the insulator's conduction edge less the channel's. By our own rule, the glass's valence edge passes over one filled level for every 20 anions, which in oxides usually puts it 0.2 to 0.7 eV under the highest, and with nitrogen can put it further. Its conduction edge passes over up to as many empty levels that are spread over fewer than ten atoms.", "run_times": ["r²SCAN and HSE06 on the channel's crystal in our DFT code (8 atoms): 8 s on 16 vCPUs (Intel Xeon).", "melt, quench and vibrations of the glass with PET-MAD, 6 runs (104 atoms): 2,234 to 3,612 s each on 4 vCPUs (AMD EPYC).", "r²SCAN relaxation of the glass in our DFT code, 6 runs (104 atoms): 154 to 640 s each on 16 vCPUs (AMD EPYC, Intel Xeon).", "levels of the glass in our DFT code, once with HSE06 and twice with dielectric-dependent PBE0, 6 runs (104 atoms): 223 to 588 s each on 16 vCPUs (AMD EPYC, Intel Xeon).", "melt and quench of the insulator on the channel with PET-MAD, 10 runs (265 atoms): 1,071 to 1,588 s each on 16 vCPUs (AMD EPYC, Intel Xeon).", "r²SCAN relaxation of the stack in our DFT code, 10 runs (361 atoms): 168 to 583 s each on 16 vCPUs (Intel Xeon)."]}